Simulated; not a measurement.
{"property": "adsorption energy", "adsorbate": "AlMe2Cl", "adsorbate_name": "chlorodimethylaluminium", "adsorbate_formula": "C2H6AlCl", "surface": "bare Cu₂O(111)", "series": ["Adsorption of the methylaluminium chlorides on bare Cu₂O(111), changing the number of Cl", "Adsorption of compounds of Al on bare Cu₂O(111), changing the ligands", "Adsorption of AlMe2Cl on bare oxides, changing the oxide"], "definition": "The energy of the slab with one adsorbate, less those of the relaxed clean slab and the free adsorbate, so that a negative one means binding. It has no zero-point, thermal or spin–orbit term.", "method": "Plane-wave PAW DFT, with a dipole correction and Gaussian smearing of 0.01 eV, extrapolated to none. r²SCAN+rVV10 relaxed the slabs at a cutoff of 570 eV with the Γ point. rev-vdW-DF2, RPBE-D3, HSE06-D3 and ωB97M-V are self-consistent single points on those structures, at 510 eV (570 for ωB97M-V). D3 is the dftd3 library's, with zero damping for RPBE and Becke–Johnson damping for HSE06. The free adsorbate is in a box, at Γ, relaxed from a conformer that the learned potential OrbMol chose. The DFT code's cutoffs are the middle of a smooth edge, and its single points have its search for lower electronic states. The slab's runs have no spin, and that with the adsorbate was tested for a magnetic state.", "slab": "The slab was cut from the bulk crystal, with 4 trilayers, of which the lowest 2 are held. Its back is bare and relaxed. Its cell has 32 O and 64 Cu, and one adsorbate on one side, which is 0.81 per nm².", "search": "The learned potential PET-MAD with D3 and another learned potential proposed poses from 240 starts and 48 further moves. DFT took a few steps in 13 trials, and went on to relax 6. The search was for the whole molecule, and didn't look for its reactions, whose products may lie much lower. Starts were put in contact, so a barrier may lie between the gas and a structure here.", "known_errors": "Against 25 measured energies of small molecules on bare MgO, TiO₂ and ZnO, r²SCAN+rVV10 passed our check. It missed them by 0.12 eV on average (20% of their mean), always binding too strongly, and changes between like cases by 0.08 eV (23%). The other methods' errors in the energies were 9% in rev-vdW-DF2, 17% in RPBE-D3, 24% in HSE06-D3 and 19% in ωB97M-V. None of those adsorbates had Al or Cl, so this case counts as unchecked. In 76 adsorptions of molecules on silicon and, less often, its oxide and nitride, mostly weak ones, the mean differences from our values corrected to CCSD(T) were 8% (0.05 eV) for r²SCAN+rVV10, 10% for rev-vdW-DF2, 12% for ωB97M-V, 15% for RPBE-D3 and 17% for HSE06-D3. In 70 random cases, two searches that were at least as thorough as this one differed by over 0.05 eV in five (by up to 1.2 eV, or about 50%), and in a sixth only one of them found a minimum with the molecule whole. So a lower structure is missed in a few per cent or more. In 25 cases, 1.3 to 2 times the area moved the energy by 0.02 eV on average (1%), and 0.19 at most. In 27 cases on nine crystalline faces, a slab half as thick again moved it by 0.01 eV on average (1%) and 0.08 at most, but on rutile TiO₂(110) the thickness moved it by up to 0.3 eV (12%).", "notes": ["This is the stoichiometric face, whose singly bonded Cu have sunk sideways, 1.6 Å from their sites, and move easily. A face without them may be more stable, and wasn't tried.", "The energies count from a single molecule, but its vapour can be largely dimers or larger clusters, from which it would bind less strongly.", "Relaxed again without the adsorbate, the slab ended 0.04 eV below its first form in r²SCAN+rVV10, and the energies count from that lower one.", "The energies here count from a higher, metastable form."], "adsorption_energy_eV": {"r²SCAN+rVV10": -2.81, "rev-vdW-DF2": -2.51, "RPBE-D3": -2.5, "HSE06-D3": -3.25, "ωB97M-V": -3.3}, "agreement": "The 5 functionals agree on the sign. They span 0.80 eV, or 28% of r²SCAN+rVV10's value.", "the_same_from_half_of_[AlMe2Cl]2_eV": {"r²SCAN+rVV10": -2.09, "rev-vdW-DF2": -1.87, "RPBE-D3": -1.93, "HSE06-D3": -2.55, "ωB97M-V": -2.61}, "lower_product_from_another_start": {"about": "So in r²SCAN+rVV10 the whole adsorbate is at best metastable. The barrier to this wasn't calculated and may be high, and other products may lie lower.", "binding": "It is split into CH3AlCl (bonded to the surface's Cu and O) and CH3O (with O from the slab, with no bond to the surface). Within the adsorbate 1 Al–C bond opened. Within the slab 4 Cu–O bonds opened and 1 Cu–O bond formed.", "energy_from_the_same_zero_eV": {"r²SCAN+rVV10": -3.92, "rev-vdW-DF2": -3.75, "RPBE-D3": -3.94, "HSE06-D3": -4.3, "ωB97M-V": -4.09}}, "log10_of_the_desorption_rate_per_s": {"about": "Only an estimate, which takes the binding energy for the barrier. Its prefactor of 1e16 per second is assumed, and could be off by two or three powers of ten. Each 0.1 eV of error in the energy is about another, and r²SCAN+rVV10 mostly binds too strongly, so the true rate is probably higher, and may lie outside the range. A reaction may come first.", "150 °C": {"r²SCAN+rVV10": -17, "range_over_the_functionals": [-23, -14]}, "300 °C": {"r²SCAN+rVV10": -9, "range_over_the_functionals": [-13, -6]}}, "in_r²SCAN+rVV10": {"geometry": {"about": "A bond here is a distance within 0.4 Å of the sum of two covalent radii, or 0.3 Å with H.", "binding": "Its Cl is bonded to 1 Cu of the surface; its Al is bonded to 1 O of the surface; 1 of its C is bonded to 1 Cu of the surface; 1 of its H is bonded to 1 Cu of the surface.", "bonds_to_the_surface": {"adsorbate Cl (which had bonds to 1 Al) to surface Cu (which had bonds to 1 O)": {"ang": [2.2], "bond_index_ICOBI": [0.33]}, "adsorbate Al (which had bonds to 2 C and 1 Cl) to surface O (which had bonds to 3 Cu)": {"ang": [1.78], "bond_index_ICOBI": [0.59]}, "adsorbate C (which had bonds to 1 Al and 3 H) to surface Cu (which had bonds to 1 O)": {"ang": [2.07], "bond_index_ICOBI": [0.24]}, "adsorbate H (which had bonds to 1 C) to surface Cu (which had bonds to 1 O)": {"ang": [1.8], "bond_index_ICOBI": [0.07]}}, "height_of_its_lowest_Al_over_the_outermost_O_ang": 1.35, "its_most_changed_bonds_free_and_adsorbed_ang": {"Al–Cl": [[2.112, 2.323]], "Al–C": [[1.937, 2.051], [1.937, 1.938]], "C–H": [[1.093, 1.122], [1.094, 1.099], [1.091, 1.095], [1.091, 1.094]]}, "angles_free_and_adsorbed_deg": {"at its bonded Al": [[116.4, 116.5, 127.1], [106.8, 110.2, 111.4]]}, "largest_move_in_the_slab_but_for_H_ang": {"Cu": 1.92}, "shortest_distance_to_its_periodic_images_ang": 7.24}, "parts_of_the_energy_eV": {"straining_the_slab": 1.25, "straining_the_adsorbate": 1.32, "joining_the_two_in_those_shapes": -5.38}, "rVV10's_term_within_the_whole_eV": -0.39, "bader_charges_e": {"net_on_the_adsorbate's_atoms": 0.3, "at_its_closest_bonds_before_and_after": {"adsorbate Cl (which had bonds to 1 Al)": [-0.85, -0.72], "adsorbate Al (which had bonds to 2 C and 1 Cl)": [2.36, 2.44], "surface O (which had bonds to 3 Cu)": [-1.08, -1.38], "adsorbate C (which had bonds to 1 Al and 3 H)": [-0.77, -0.78]}}, "dipole_of_the_free_adsorbate_debye": 2.09, "shift_of_the_vacuum_level_on_adsorption_eV": -0.36, "other_relaxed_structures": [{"binding": "Its Cl is bonded to 1 Cu of the surface; its Al is bonded to 1 O of the surface.", "closest_bonds": ["adsorbate Cl (which had bonds to 1 Al) to surface Cu (which had bonds to 1 O), 2.16 Å", "adsorbate Al (which had bonds to 2 C and 1 Cl) to surface O (which had bonds to 3 Cu), 1.84 Å"], "energy_from_the_same_zero_eV": -2.81}], "structure": {"about": "In Å, from the slab's nearest atom, with z along the outward normal.", "cell_ang": [[11.965, 0.0, 0.0], [-5.982, 10.362, 0.0], [0.0, 0.0, 30.0]], "adsorbate": ["Al 0.32 0.54 1.67", "C 1.99 1.70 1.92", "H 1.45 2.52 2.42", "H 2.84 2.31 1.50", "H 2.49 1.10 2.69", "C 0.24 -0.82 3.05", "H 1.09 -1.51 2.98", "H -0.67 -1.41 2.96", "H 0.25 -0.39 4.05", "Cl -1.62 1.80 1.85"], "nearest_atoms_of_the_slab": ["O 0.00 0.00 0.00", "Cu 2.49 1.50 -0.08", "Cu -2.45 1.74 -0.18", "O 3.40 4.68 0.36", "Cu 0.05 1.73 -0.85", "Cu 1.83 4.21 -0.42", "Cu 1.45 -1.00 -0.57", "Cu 4.83 3.82 -0.26", "Cu -1.40 -1.09 -0.51", "Cu -1.49 4.40 -0.25", "O 3.16 1.44 -1.85", "O 0.11 3.63 -0.73", "O -3.01 4.94 0.56"]}}, "orbital_levels_from_the_vacuum_eV": {"about": "A thin slab's edges differ from a thick crystal's, and may be those of either face. An empty level within 1.2 eV of the vacuum is left out.", "r²SCAN+rVV10": {"free_adsorbate": {"highest_filled": -6.88}, "clean_slab_on_the_mesh": {"highest_filled": -5.15, "lowest_empty": -4.28}, "with_the_adsorbate_on_the_mesh": {"highest_filled": -4.83, "lowest_empty": -3.89, "shares_of_those_on_the_adsorbate": [0.0, 0.0]}}, "HSE06": {"free_adsorbate": {"highest_filled": -7.51}, "clean_slab_on_the_mesh": {"highest_filled": -5.77, "lowest_empty": -3.77}, "with_the_adsorbate_on_the_mesh": {"highest_filled": -5.49, "lowest_empty": -3.4, "shares_of_those_on_the_adsorbate": [0.0, 0.0]}}}, "runs_below": "They are those on the slab with its adsorbate, and any that ran out of memory. The references' had like inputs, and are left out with their warnings. The first steps were stopped after six on purpose, which the DFT code can call a failure.", "run_times": ["relaxations with a learned potential, and not DFT (106 atoms): 34 s on one shared H100.", "search for poses with the learned potential PET-MAD-S 1.6.0 and D3 (106 atoms): 1,292 s on 16 vCPUs (AMD EPYC).", "r²SCAN+rVV10 first steps from several poses in the DFT code, 4 runs (106 atoms): 439 to 744 s each on 8 vCPUs (AMD EPYC, Intel Xeon).", "r²SCAN+rVV10 relaxation, 6 runs (106 atoms): 41 to 335 s each on 8 vCPUs (AMD EPYC).", "run in the DFT code that needed more memory, 4 runs: 62 to 437 s each on 8 vCPUs (AMD EPYC).", "r²SCAN+rVV10 single point, 3 runs (106 atoms): 142 to 293 s each on 16 vCPUs (AMD EPYC).", "rev-vdW-DF2 and RPBE single points, 2 runs (106 atoms): 55 s each on 8 vCPUs (AMD EPYC).", "HSE06 single point, 2 runs (106 atoms): 17 s each on one H200.", "ωB97M-V single point, 2 runs (106 atoms): 29 to 31 s each on one H200."]}